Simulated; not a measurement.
{"formula": "AcHg2Al2", "space_group": "P4/nmm", "property": "Bader charges", "method": {"name": "r²SCAN, with Bader's analysis of the density", "program": "our DFT code", "known_error": "In our tests on over 100 crystals, our DFT code's and VASP's mean charges of an element differed by 0.01 e in the median, and by about 0.3 e at most, in perchlorates, where our DFT code's match a calculation with all the electrons."}, "notes": ["Sites are numbered by element in the order of the structure's list, and are given only where an element's atoms differ by 0.05 e or more.", "A Bader charge is not an oxidation state: in a salt it's usually smaller, and in an alloy it also counts how the atoms share the space.", "Our own script averages the atoms' charges, and gives any maximum of the density on a bond between two like atoms of a non-metal or metalloid to those atoms.", "Electrons between the atoms, as in an electride, count as an atom's unless the density has a maximum there.", "The values leave out spin–orbit coupling."], "values": {"mean_charges_e": {"Ac": 1.67, "Hg": -1.86, "Al": 1.03}, "charges_of_unlike_sites_e": {"Hg1": -1.45, "Hg2": -2.28}, "mean_basin_volumes_Å3": {"Ac": 26.8, "Hg": 32.3, "Al": 13.5}}, "structure": {"origin_choice": 2, "cell": {"a": 4.611, "c": 11.153}, "sites": [["Ac", "2c", 0.25, 0.25, 0.2485], ["Hg", "2a", 0.75, 0.25, 0], ["Hg", "2c", 0.25, 0.25, 0.6315], ["Al", "2b", 0.75, 0.25, 0.5], ["Al", "2c", 0.25, 0.25, 0.8683]], "relaxed_in": "r²SCAN", "starting_structure": "a calculated one from the Alexandria database"}, "ground_state": {"method": "r²SCAN", "program": "our DFT code", "energy_above_hull_meV_per_atom": 0, "magnetic_order": "none"}, "run_times": {"this_property": ["Our DFT code, r²SCAN single point with Bader charges (10 atoms, 384 k-points): 40 s on 4 vCPUs (Intel Xeon)."]}}